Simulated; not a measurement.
{"formula": "LuCu2O4", "space_group": "I4_1/a", "property": "relaxed structure and formation energy", "method": {"name": "r²SCAN", "program": "dft", "known_error": "On oxides and halides in our tests, it missed measured formation enthalpies by 0.07 eV per atom and volumes by 1% on average. Its competing phases and elements may have used any of our builds. Put on one zero, their energies agreed within 0.13 meV per atom in nine of ten, but about one magnetic run in fifty ended in another state."}, "notes": ["A learned potential took the relaxation's first steps, and DFT finished it. No distortion of lower symmetry was looked for, except any that an order of spins or orbitals brings, so the crystal may be unstable against one.", "The hull is built from a list of measured and predicted phases of these elements, in the same method. Most of those were relaxed by a learned potential and then loosely by DFT, which in a few left the potential's cell as it was.", "In our tests the cohesive energies of 22 transition metals missed by 0.4 eV per atom on average, and a compound carries its elements' errors in proportion.", "The formation energy is relative to hcp Lu (ferromagnetic in r²SCAN, unlike the real metal; the moments lower that metal by about 25 meV per Lu atom), fcc Cu and O₂ molecules.", "The relaxed crystal is itself among the listed phases, one from the Materials Project.", "r²SCAN can choose the wrong magnetic order, or give one to a crystal that really has none."], "caution": "Some of these results are doubtful; see the notes after them.", "structure": {"origin_choice": 2, "cell": {"a": 5.569, "c": 9.492}, "sites": [["Lu", "4a", 0, 0.25, 0.125], ["Cu", "8d", 0, 0, 0.5], ["O", "16f", 0.1486, 0.0455, 0.3224]], "relaxed_in": "r²SCAN", "before_relaxation": {"source": "a calculated one from the Materials Project", "space_group": "I4_1/a", "origin_choice": 2, "cell": {"a": 5.538, "c": 9.458}, "sites": [["Lu", "4a", 0, 0.25, 0.125], ["Cu", "8d", 0, 0, 0.5], ["O", "16f", 0.1484, 0.0479, 0.3219]]}}, "values": {"formation_energy_eV_per_atom": -1.887, "energy_above_hull_meV_per_atom": 0, "cohesive_energy_eV_per_atom": 5.24, "band_gap_eV": 0.38, "gap_is_direct": false, "least_direct_gap_eV": 0.45, "density_g_per_cm3": 8.26, "volume_Å3_per_atom": 10.51, "magnetic_order": "antiferromagnetic", "kind_of_order_is_decided_in_this_method": true, "net_moment_μB_per_formula_unit": 0.0, "dimensions_of_bonding": 3, "is_polar": false, "nearest_neighbours_Å": {"Cu–O": 1.87, "Lu–O": 2.32}, "neighbours": {"Lu": "8 O (4 at 2.32 and 4 at 2.34 Å) [distorted LuO₈ triangular dodecahedron]", "Cu": "4 O (2 at 1.87 and 2 at 1.90 Å) and 2 Cu at 2.78 Å [CuO₄ square, angles 84 to 96°]", "O": "2 Cu at 1.87 and 1.90 Å (110° apart) and 2 Lu at 2.32 and 2.34 Å"}, "shortest_distances_of_other_pairs_Å": {"Lu–Cu": 3.33, "Lu–Lu": 3.66}, "lowest_mixture_of_other_formulas": [{"formula": "Cu3O4", "space_group": "P2_1/c", "share_of_atoms": 0.5, "formation_energy_eV_per_atom": -0.668, "structure_is_by_analogy": true}, {"formula": "Lu2O3", "space_group": "Ia-3", "share_of_atoms": 0.357, "formation_energy_eV_per_atom": -3.86, "structure_is_from": "the Materials Project"}, {"formula": "CuO", "space_group": "C2/c", "share_of_atoms": 0.143, "formation_energy_eV_per_atom": -0.771, "structure_is_from": "the Materials Project"}], "energy_above_that_mixture_meV_per_atom": -65}, "notes_on_the_results": {"notes": ["Through its 8 O, Lu shares edges with 4 Lu and 4 Cu, and corners with 8 Cu. Through its 4 O, Cu shares edges with 2 Lu, and corners with 4 Lu and 4 Cu (Cu–O–Cu 110°).", "Another structure of this formula, one built by analogy with a form of TmCu₂O₄, in space group C2/c, is level with the crystal, and has nearly the same volume.", "In its magnetic order, a distortion strains the crystal by up to 1.8% and shifts atoms by up to 0.05 Å, which is averaged out in the structure that is given. Before that averaging, half of Cu has 4 O (2 at 1.83 and 2 at 1.86 Å) and half has 4 O (2 at 1.91 and 2 at 1.94 Å).", "The band gap is indirect, from a point near k = (0.04, 0.27, 0.76) to the zone-boundary point k = (0, 0, 1). The least direct gap lies at a point near k = (0.16, 0.05, 1). Here k is in the reciprocal axes of the conventional cell.", "Without a U, the gap in r²SCAN of a compound with moments on an open d shell can be several times too narrow."]}, "run_times": {"relaxation_and_ground_state": ["The learned potential PET-MAD, first guess at the structure, which DFT may not use (14 atoms): 11 s on 4 vCPUs (AMD EPYC).", "r²SCAN single point, 4 runs (14 atoms): from 9 s (128 k-points, light settings) to 16 s (128 k-points, spin-polarised, light settings) on 4 vCPUs (AMD EPYC), summing to 50 s.", "r²SCAN single point, 6 runs (spin-polarised): from 9 s (28 atoms, 64 k-points, light settings) to 18 s (14 atoms, 245 k-points) on 16 vCPUs (AMD EPYC), summing to 79 s.", "r²SCAN relaxation, 2 runs (14 atoms, 245 k-points, spin-polarised): 14 s (4 steps) and 51 s (10 steps) on 16 vCPUs (AMD EPYC).", "r²SCAN single point (14 atoms, 128 k-points, spin-polarised, light settings): 90 s on 4 vCPUs (AMD EPYC).", "r²SCAN single point (28 atoms, 64 k-points, spin-polarised, light settings): 5.2 min on 16 vCPUs (AMD EPYC).", "r²SCAN single point with band energies, 2 runs (14 atoms, 245 k-points, spin-polarised): 17 s (bands at 38 k-points) and 38 s (bands at 448 k-points) on 16 vCPUs (AMD EPYC).", "Together these used 2.4 vCPU-hours."]}}